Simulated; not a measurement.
{"formula": "Hg3Sb2Br2", "space_group": "P-1", "property": "refractive index and optical absorption", "method": {"name": "r²SCAN+rVV10 by independent particles, moved to HSE06's gap, without excitons, local fields, phonons or spin–orbit coupling", "program": "dft", "known_error": "In our tests on 54 crystals with direct gaps over 1.2 eV, it missed the refractive index measured below the gap by 3% on average, while Abbe numbers were about a quarter too high, and absorption near the edge was often only half the measured."}, "notes": ["Local fields would lower the index and the absorption most for light polarised perpendicular to its chains. If p, d or f levels of Hg and Sb form a band edge, spin–orbit coupling mixes them, which can shrink the spread between polarisations.", "Coordinates of k are in the reciprocal axes of the conventional cell."], "caution": "The crystal's structure or ground state is in some doubt; see the notes after the results.", "values": {"refractive_index_at_long_wavelengths": 3.5, "electronic_permittivity": 12.3, "refractive_index_at_589_nm": 3.25, "refractive_index_at_589_nm_by_polarisation": {"at 3° from b": 3.09, "at 45° from a": 3.37, "at 33° from c": 3.7}, "birefringence_at_long_wavelengths": 1.102, "birefringence_at_589_nm": 0.61, "abbe_number": null, "onset_of_direct_absorption_at_1_per_μm_eV": 1.25, "onset_above_band_gap_eV": 0.84, "onset_of_direct_absorption_at_10_per_μm_eV": 1.44, "direct_absorption_at_589_nm_per_μm": 36, "efficiency_of_an_ideal_solar_cell_0.5_μm_thick_by_direct_absorption_percent": 5.2}, "structure": {"cell": {"a": 4.636, "b": 6.424, "c": 8.7, "alpha": 77.93, "beta": 76.8, "gamma": 70.24}, "sites": [["Hg", "1a", 0, 0, 0], ["Hg", "2i", 0.2123, 0.2429, 0.3132], ["Sb", "2i", 0.2825, 0.3174, -0.0048], ["Br", "2i", 0.1255, 0.1943, 0.6182]], "relaxed_in": "r²SCAN+rVV10", "starting_structure": "a calculated one from the Alexandria database"}, "ground_state": {"method": "r²SCAN+rVV10", "program": "dft", "energy_above_hull_meV_per_atom": 56, "magnetic_order": "none"}, "notes_on_the_results": {"notes": ["Every transition is moved up by 0.24 eV, which makes the least direct gap 1.25 eV, as in HSE06. The band gap in HSE06 is 0.41 eV, and without phonons nothing is absorbed between the two.", "The transition across r²SCAN+rVV10's least direct gap, at a point near k = (0.22, −0.36, 0.39), is allowed: its Kane energy 2|p|²/m is 3.10 eV, as a mean over polarisations.", "Some polarisation reaches 1 per μm at 1.25 eV, and at 1.88 eV all of them do, a spread of 0.64 eV. The first polarisation lies at 28° from a and the last nearly perpendicular to the ab plane, 88° apart.", "Up to 8 eV, the mean ε₂, smoothed by 0.1 eV, has peaks of 17 at 1.6 eV and 11 at 3.9 eV.", "Light of 589 nm lies above the direct gap, so the index there is the real part of a complex one, which we haven't tested and which can change fast with the wavelength. The mean index doesn't rise from 656 nm to 486, where it is 3.33 and 2.78, so it has no Abbe number.", "Sunlight (AM1.5G) offers 66.9 mA/cm² above the band gap of 0.41 eV, of which a film 500 nm thick on a mirror, with no reflection at its front, absorbs 37.6 by direct transitions. With only the radiative loss of a perfect absorber with that gap, a film's efficiency would be 5.2%. With so indirect a gap a real film also absorbs with a phonon's help, as silicon does, and could be far more efficient.", "The onsets share the error of HSE06's gap. In our tests on 27 semiconductors to which it gave under 1 eV, HSE06 missed the measured gap by 0.2 eV on average.", "The remaining notes are on the crystal's structure and ground state.", "In r²SCAN+rVV10, a gap as narrow as this crystal's is often half the real one, or less."]}, "run_times": {"this_property": ["HSE06 single point with band energies (7 atoms, 72 k-points, bands at 9 k-points): 35 s on 16 vCPUs (Intel Xeon).", "r²SCAN+rVV10 single point with independent-particle optics (7 atoms, 160 k-points, 93 bands, k·p interpolation between the k-points): 41 s on 16 vCPUs (Intel Xeon).", "r²SCAN+rVV10 single point with independent-particle optics (7 atoms, 160 k-points, 1 k-point for the optics, 13 empty bands): 9 s on 16 vCPUs (AMD EPYC).", "Together these used 23 vCPU-minutes."]}}